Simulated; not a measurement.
{"formula": "MnMoO4", "space_group": "P2/c", "property": "relaxed structure and ground state", "method": {"name": "revPBE", "program": "dft", "in_general": "The crystal is relaxed with density functional theory in a plane-wave PAW code, using revPBE, a GGA functional, with spin. DFT starts from a learned potential's guess (PET-MAD or PET-OMat) where that lies near the starting structure, and from the starting structure too where the guess goes far. A few collinear magnetic orders are tried wherever a moment survives, and the relaxation keeps the starting symmetry unless such an order lowers it. All this is at 0 K, for perfectly ordered crystals, without zero-point energy, spin–orbit coupling, a Hubbard U or long-range dispersion forces.", "caveats": ["This is the dense wolframite form. The usual form is in C2/m, and is calculated apart."]}, "values": {"volume_Å3_per_atom": 11.76, "density_g_per_cm3": 5.06, "formation_energy_eV_per_atom": -1.72, "band_gap_eV": 0.99, "least_direct_gap_eV": 1.07, "magnetic_order": "antiferromagnetic", "net_spin_moment_μB_per_formula_unit": 0.0, "largest_atomic_spin_moment_μB": 3.9}, "structure": {"cell": {"a": 4.802, "b": 5.886, "c": 4.992, "beta": 90.8}, "sites": [["Mn", "2e", 0, 0.1874, 0.25], ["Mo", "2f", 0.5, 0.6844, 0.25], ["O", "4g", 0.2457, 0.1285, 0.5966], ["O", "4g", 0.2846, 0.3931, 0.056]], "relaxed_in": "revPBE", "starting_structure": "a calculated one from the Materials Project", "before_relaxation": {"space_group": "P2/c", "cell": {"a": 4.749, "b": 5.729, "c": 4.951, "beta": 90.59}, "sites": [["Mn", "2e", 0, 0.182, 0.25], ["Mo", "2f", 0.5, 0.6852, 0.25], ["O", "4g", 0.2451, 0.1232, 0.6006], ["O", "4g", 0.2846, 0.3942, 0.0577]]}}, "notes_on_the_results": {"notes": ["Relaxed MnMoO₄: space group P2/c, 12 atoms in the primitive cell, 11.76 Å³ per atom, 5.06 g/cm³", "Neighbours: Mn has 6 O (2 at 2.08, 2 at 2.11 and 2 at 2.34 Å) [MnO₆ octahedron, uneven bonds, angles 75 to 109°]. Mo has 6 O (2 at 1.81, 2 at 1.91 and 2 at 2.22 Å) [MoO₆ octahedron, uneven bonds, angles 74 to 105°]. O1 has 1 Mo at 1.81 Å and 2 Mn at 2.11 and 2.34 Å. O2 has 2 Mo at 1.91 and 2.22 Å and 1 Mn at 2.08 Å. The shortest Mo–Mo distance is 3.31 Å, Mn–Mn 3.33 Å and Mn–Mo 3.52 Å.", "Formation energy: −1.720 eV per atom, from α-Mn (space group I-43m, taken as ferrimagnetic, unlike the real metal), bcc Mo (space group Im-3m) and O₂ molecules.", "Magnetism: antiferromagnetic, with no net moment. Spins are parallel out to 4.45 Å, and opposed in all of the Mn–Mn pairs at 4.80 Å and in none at 4.99 Å. The spins form alternating (100) layers, 4.8 Å apart. The moments within atomic spheres, whose radii are about 0.4 of each atom's shortest bond and so grow with it, are Mn ±3.90 μB.", "This is the lowest state found from 14 collinear starts. On the structure relaxed from parallel spins, rougher runs with fewer k-points give the states these energies in meV per Mn, by the share of Mn–Mn pairs that are opposed: this order (none at 3.37 Å, none at 4.42 Å, all at 4.83 Å and half at 5.92 Å), −41; half at 3.37 Å, half at 4.42 Å, half at 4.83 Å and half at 5.92 Å, −38; none at 3.37 Å, all at 4.42 Å, all at 4.83 Å and all at 5.92 Å, −34; half at 3.37 Å, half at 4.42 Å, half at 4.83 Å and none at 5.92 Å, −34; all at 3.37 Å, none at 4.42 Å, all at 4.83 Å and half at 5.92 Å, −26; parallel, 0. With each relaxed and with the full k-points, this state lies 43 meV per Mn below parallel spins. The list leaves out further states, from −33 up.", "Band gap (revPBE): 0.99 eV, indirect. The least direct gap is 1.07 eV. That is in the zone of the magnetic cell, which is twice as large as the crystal's primitive cell and folds its bands."]}, "run_times": {"this_calculation": ["revPBE single point, 16 runs (spin-polarised): from 9 s (12 atoms, 72 k-points) to 19 s (24 atoms, 48 k-points, light settings) on 4 vCPUs (Intel Xeon), summing to 3.5 min.", "revPBE single point, 7 runs (spin-polarised): from 6 s (24 atoms, 48 k-points, light settings) to 16 s (48 atoms, 30 k-points, light settings) on 16 vCPUs, summing to 65 s.", "revPBE relaxation, 2 runs (spin-polarised): 9 s (12 atoms, 150 k-points, 8 steps) and 14 s (24 atoms, 36 k-points, 7 steps) on 16 vCPUs.", "revPBE single point with band energies, 4 runs (24 atoms, 128 k-points, spin-polarised): from 12 s (bands at 36 k-points) to 39 s (bands at 95 k-points) on 16 vCPUs (AMD EPYC), summing to 79 s.", "Together these used 59 vCPU-minutes."]}}